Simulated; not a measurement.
{"formula": "BaCaGa4O8", "space_group": "Imm2", "property": "point defect", "of": {"defect": "Ho on Ca's site"}, "method": {"name": "r²SCAN supercell at one k-point, searched from several starting structures in PBEsol, relaxed in VASP, given its energies by single points in our DFT code, corrected for its size, and set against HSE06's band edges, with the 4f electrons of Ho held in the core, as many as Ho³⁺ has", "program": "VASP 6.6.1 for the supercells' structures, with our DFT code for their energies, our DFT code for the band edges and the permittivity, and pydefect 0.10.1 for the correction", "known_error": "This sort of defect wasn't checked systematically, but donors' levels deeper than 0.1 eV were 0.4 eV from measured ones on average, and anion vacancies' 0.6 eV; any level at which the 4f shell of Ho gains or loses an electron is missing, and so is any charge that needs one; formation energies were 0.5 eV off for Schottky and Frenkel pairs, nearly all in halides, and a like calculation of neutral oxygen vacancies was 0.8 eV off. All those tests but the oxygen vacancies' had VASP's energies for the supercells, and not our DFT code's. The cells weren't relaxed again in our DFT code, which would usually change the energies only slightly."}, "notes": ["Charges from +1 to −1 were calculated, in a supercell of 56 atoms whose images lie 9.7 Å apart. There, at one mean-value k-point, away from Γ, VASP relaxed eleven defect structures with PBEsol, and then, with r²SCAN, the best at each charge that the defect held. A relaxation stops, often at its first step in the second functional, once it is predicted to gain under 4 meV more in the first or 8 meV in the second, and that gain is counted. One that runs out of steps may have up to 50 meV left. The size correction (after Kumagai and Oba) uses a static permittivity of 10.9 to 11.9 by axis.", "The remaining notes are on the crystal's structure and ground state.", "The gap in r²SCAN is typically 20 to 30% too narrow, by our tests."], "caution": "Some of these results are doubtful; see the notes after them.", "structure": {"cell": {"a": 8.235, "b": 9.185, "c": 5.159}, "sites": [["Ba", "2a", 0, 0, 0], ["Ca", "2b", 0, 0.5, 0.4207], ["Ga", "8e", 0.2084, 0.3325, 0.9495], ["O", "4c", 0.1925, 0, 0.5633], ["O", "4d", 0, 0.3262, 0.0786], ["O", "8e", 0.2047, 0.3345, 0.5918]], "relaxed_in": "r²SCAN", "starting_structure": "a measured one from the Crystallography Open Database"}, "values": {"host_band_gap_eV": 4.93, "stable_charges": [1, 0], "transition_levels": [{"charges": "+1/0", "above_valence_band_eV": 4.89, "below_conduction_band_eV": 0.04, "kind": "shallow donor"}], "formation_energy_with_fermi_level_at_valence_band_top_eV": {"+1": -3.31, "0": 1.57, "-1": 7.2}, "formation_energy_with_fermi_level_in_mid_gap_eV": -0.85, "growth_for_these_energies": {"favours_the_defect": "most", "chemical_potentials_from_elements_at_0_K_eV": {"Ho": -4.8, "Ca": -3.19}, "in_equilibrium_with": ["elemental Ga", "solid BaGa₂O₄ (structure by analogy)", "solid Ho₃Ga₅O₁₂ from the Materials Project"]}}, "ground_state": {"method": "r²SCAN", "program": "our DFT code", "energy_above_hull_meV_per_atom": 0, "magnetic_order": "none"}, "notes_on_the_results": {"notes": ["Aligned by the mean electrostatic potential, HSE06's valence-band top lies 0.77 eV below r²SCAN's, and its conduction-band bottom 0.34 eV above r²SCAN's, whose gap is 3.81 eV with the supercell's settings. Unless it is said below, a deep level stays put while those edges move, so its depth changes by that edge's shift.", "The formation energies and levels are from single points in our DFT code with r²SCAN, at the same k-point, on the structures that VASP relaxed: the perfect cell's and the defect's at charges of +1 and −1. The elements' energies are our DFT code's too, as the chemical potentials are. The structures, the spins, the orbitals that decide which states count and the band masses are VASP's. So are r²SCAN's own gap and band edges above. Our DFT code holds the 4f electrons of Ho in the core too, with an f projector that was set by agreement with VASP.", "The level (+1/0) is shallow: no deeper state of its electron was found by a search that began in PBEsol, and a hydrogen-like model with a calculated band mass of 0.37 free-electron masses binds it by roughly 0.039 eV. No negative state was found to be stable in the gap (though the crossing (+1/−1) lies only 0.33 eV inside the conduction band).", "At a charge of +1, it has 6 O at 2.28 to 2.36 Å, where Ca had 6 O at 2.38 to 2.44 Å.", "At a charge of −1 it or the atoms near it can rearrange, but the best such structure that was found misses being stable by 0.70 eV where it comes nearest: it has 7 O at 2.32 to 2.76 Å, where Ca had 6 O at 2.38 to 2.44 Å.", "The 4f electrons of Ho are held in the core, so any band edge, level or trapping that they would bring is left out. At a charge of −1 the extra electrons spread widely from each of the search's usual starting structures that settled in PBEsol, whose conduction band lies too low. So four distorted starting structures were relaxed again at a k-point where that band lies 0.85 eV higher. The lowest structure that kept those electrons localised was relaxed in r²SCAN at the usual k-point, and kept them there too.", "O₂ is taken as no richer than at 1000 K and 1 bar, and all else is at 0 K. With the Fermi level less than 3.31 eV above the valence-band top its energy is below zero, so it would form until it had pushed the Fermi level back.", "Only the nearest neighbours are listed, so longer bonds may be left out. HSE06 often makes so wide a gap too narrow, by a few tenths of an eV or, in the widest, by over 2 eV, so levels may lie further from one edge or both than is given, and one just inside the true gap may be missed. The edges' error also passes into the formation energies of charged states, and of those with a shallow or localised carrier."]}, "run_times": {"this_property": ["Our DFT code, r²SCAN single point (14 atoms, 45 k-points): 12 s on 4 vCPUs (Intel Xeon).", "Our DFT code, HSE06 single point with band energies (14 atoms, 32 k-points, bands at 1 k-point): 92 s on 16 vCPUs (Intel Xeon).", "Our DFT code, r²SCAN single point with band energies (14 atoms, 144 k-points, bands at 4 k-points): 12 s on 4 vCPUs (AMD EPYC).", "Our DFT code, r²SCAN DFPT Γ-point phonons, permittivity and Born charges with their ground state (14 atoms, 45 k-points, further k-points of its own for the field's response): 32 s on 16 vCPUs (AMD EPYC).", "pydefect, finite-size charge corrections, 11 runs: 2 to 3 s each on 4 vCPUs (AMD EPYC), summing to 24 s.", "Our DFT code, r²SCAN single point, 2 runs (56 atoms, 1 k-point, charged cell): 12 to 13 s each on 16 vCPUs (Intel Xeon).", "Our DFT code, r²SCAN single point (56 atoms, 1 k-point): 41 s on 4 vCPUs (Intel Xeon).", "Its runs, timed or not, include those on the perfect crystal, and any on an element, but not those behind its hull of competing phases."]}}